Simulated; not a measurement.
{"formula": "Gd2SCl4", "space_group": "C2/c", "property": "altermagnetism and spin splitting", "method": {"name": "r²SCAN", "program": "dft", "known_error": "Its classing of a given order agreed with a second analysis for all 137 antiferromagnets in our tests, so it is as sure as the calculated order and structure."}, "notes": ["These values belong to the calculated collinear order, which may well not be the real one, and another order would have others.", "The remaining notes are on the crystal's structure and ground state.", "The gap of a halide in r²SCAN is typically 25 to 35% too narrow, by our tests.", "r²SCAN can choose the wrong magnetic order, or give one to a crystal that really has none."], "caution": "Some of these results are doubtful; see the notes after them.", "structure": {"cell": {"a": 15.255, "b": 6.374, "c": 6.949, "beta": 98.03}, "sites": [["Gd", "8f", 0.1076, 0.2055, 0.0777], ["S", "4e", 0, 0.9358, 0.25], ["Cl", "8f", 0.0899, 0.3992, 0.4222], ["Cl", "8f", 0.2191, 0.0809, 0.8192]], "relaxed_in": "r²SCAN", "starting_structure": "a calculated one from the Materials Project"}, "values": {"is_altermagnet": false, "largest_spin_moment_within_a_sphere_μB": 6.97, "best_other_order_less_best_altermagnet_meV_per_magnetic_atom": -0.4}, "ground_state": {"method": "r²SCAN", "program": "dft", "energy_above_hull_meV_per_atom": 2, "magnetic_order": "antiferromagnetic", "kind_of_order_is_decided_in_this_method": false}, "notes_on_the_results": {"notes": ["In the calculated order, spins are opposed in all of the Gd–Gd pairs at 4.22 Å and in all at 4.33 Å. The real crystal's pattern can be another.", "It isn't an altermagnet, since an inversion takes one spin's atoms to the other's, which makes the two spins' bands the same at every k-point. Of the orders that were searched, the best altermagnet lies within 0.5 meV per Gd of it, which is too close to rank. That compares the best order of each sort on the structure and k-points of the search's rougher runs, and so leaves out what each gains by relaxing.", "The remaining notes are on the crystal's structure and ground state.", "Learned potentials relaxed some other structures of this formula and put them higher, and DFT didn't calculate them, so one may still be lower.", "The magnetic order is undecided, since the lowest states are too close to rank with confidence."]}}